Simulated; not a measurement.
{"material": "amorphous SiO₂/largely crystalline HfO₂ with an oxide layer of 50% Pm and 50% Zr, at 3.6×10¹⁴ cations/cm²", "family": "thinner and thicker dipole layers between amorphous silica and largely crystalline hafnia", "design": {"dopant": "Pm", "codopant": "Zr", "share": 50, "cations": 4}, "added_cations_1e14_per_cm2": {"Pm": 1.81, "Zr": 1.81}, "method": "Learned potentials made this structure. NEP89 quenched the two films, and PET-MAD relaxed them, and then, with every mass set to 25 u, melted the middle of the stack at 5000 K, held it at 3200 K for 4.5 ps, cooled it to 1400 K in 9 ps and then to 100 K, and relaxed it. r²SCAN in our DFT code at 500 eV (PAW, Γ point, dipole correction) then relaxed it for up to 12 steps, towards 0.12 eV/Å. Atoms tagged 0 stayed where the potentials put them, and those tagged 2 moved as one body. The undoped stacks' and crystalline oxides' values were calculated beforehand in our DFT code, with the same PAW files. A threshold shift is the vacuum step of a blank, which is the same stack with a layer of HfO₂, less this stack's. The learned potential is poor for open 4f shells, so it melted La in place of Pm, and only the DFT relaxation tells the two apart. There Pm is trivalent, with its 4f electrons held in the core, so their levels are left out of the gap. The blank's layer has as many cations as this one. What HSE06 adds to the blank is taken from a blank with eight. No cell was tested for whether bonds still join the silica to the hafnia.", "check_against_measurements": "At this dose the method failed its check. With La, Al and Y, mean shifts from the blank were 0.165 V off, where predicting no shift gives 0.166, though the three came out in the measured order. From the stack with no layer, which wasn't the check's zero, they were 0.05 V off. The measured values were interpolated or scaled from other doses, and the other elements and quantities are unchecked at this one. No measured shift was compared for Pm. No measured shift was compared for Zr.", "limits": "There is no silicon channel, gate metal or fixed charge, and the layer was put at the interface by hand. The potentials have no explicit long-range electrostatics. PET-MAD's energies favour large dipoles more than r²SCAN's do, so it probably exaggerates differences between layers. The slab's free faces can set its gap. The melt's height is fixed by an assumed volume for each oxide, which the added thickness mostly repeats.", "note": "This is one small glass. Its step scatters from glass to glass by 0.6 to 1.2 V, depending on the layer, so only the mean of many is a prediction. A state's shares are as our DFT code divides it among the atoms, and another division would give other shares.", "caution": "Some of these results are doubtful; see the notes after them.", "zero_of_the_shifts": "The blank only adds HfO₂ to HfO₂, which should shift nothing, yet its vacuum step lies 0.21 ± 0.05 V from that of the stack with no layer, for an unknown cause. So the zero of these shifts is unsure by about that much, and those from the blank were mostly more negative than the measured ones.", "threshold_shift_of_all_cells_V": {"mean": -0.258, "standard_error": 0.069, "cells": 127, "mean_from_the_stack_with_no_layer": -0.045}, "r2SCAN": {"vacuum_step_hafnia_less_silica_eV": -1.416, "slab_gap_eV": 3.74, "highest_filled_state_shares": {"O": 0.94, "Si": 0.03, "Hf": 0.01, "Pm": 0.01, "Zr": 0.02}, "lowest_empty_state_shares": {"O": 0.4, "Si": 0.0, "Hf": 0.6, "Pm": 0.0, "Zr": 0.0}, "threshold_shift_V": 0.145, "largest_force_left_eV_per_angstrom": 0.117, "dopants": {"Pm": {"effective_coordination_number": 4.6, "oxygen_bond_angstrom": 2.327, "share_of_its_oxygens_on_Si": 0.6, "share_of_its_oxygens_on_Hf": 0.4}, "Zr": {"effective_coordination_number": 4.69, "oxygen_bond_angstrom": 2.047, "share_of_its_oxygens_on_Si": 0.55, "share_of_its_oxygens_on_Hf": 0.36}}, "Si_O_Si_bridges": 38, "oxygens_on_one_Si": 20, "O_O_bonds": 0}, "structure_from_the_learned_potentials": {"cell_angstrom": [10.5, 10.5, 28.0], "elements": "O O Si Si O O O O O Si O O O Si Si Si O O Si O Si O O Si O Si O Si O O O O O O O Si Si O Si O Si Si Si O O O Si Si O Si O O O O Si O O Si O O O O O O Si O O O O O Si O Hf O O O O Hf Hf Hf O O O O O Hf O Hf O Hf O O O O Hf Hf O O Hf O O O Hf Hf Hf O O O O Hf O O Hf O O Hf Hf O O O O O O O O Hf O Hf O O O O Hf O O O Hf Hf O Hf O O Hf O O Pm O O Pm O O O Zr O Zr", "tags": "01011100010100111110101100111011011000000010000101000001101110110101001122121222111121212111222212121112122211222112112212211112111212212221121211111111111", "positions_angstrom": [[4.548, 9.423, 6.268], [9.807, 3.354, 9.368], [1.286, 8.733, 8.877], [0.635, 2.499, 9.815], [9.267, 8.945, 16.81], [3.276, 0.438, 10.24], [8.358, 1.677, 8.438], [8.595, 7.397, 7.732], [8.01, 4.345, 7.544], [5.069, 6.45, 10.138], [7.079, 8.586, 5.779], [0.695, 1.231, 10.869], [4.397, 6.359, 8.655], [4.321, 5.8, 7.159], [2.49, 0.006, 18.091], [8.672, 8.762, 15.221], [8.776, 8.281, 10.232], [6.79, 4.252, 15.097], [9.537, 5.594, 11.346], [0.946, 1.65, 8.42], [9.4, 7.221, 9.114], [2.76, 8.645, 8.19], [5.845, 1.263, 9.647], [4.288, 4.069, 11.752], [8.089, 6.135, 5.552], [7.242, 4.876, 6.199], [5.558, 6.262, 13.422], [4.246, 1.625, 9.746], [4.771, 8.676, 13.834], [6.336, 0.711, 5.296], [6.581, 6.992, 9.987], [5.182, 4.955, 10.755], [6.229, 2.314, 7.336], [4.253, 8.76, 16.798], [4.4, 7.406, 11.325], [0.662, 1.818, 6.81], [0.393, 9.435, 6.203], [3.767, 2.085, 8.27], [6.037, 2.273, 5.738], [2.039, 2.406, 6.234], [8.977, 3.139, 8.007], [6.831, 1.205, 8.336], [1.894, 0.149, 11.097], [0.237, 0.528, 5.904], [6.647, 10.227, 7.715], [4.456, 2.57, 5.597], [3.451, 2.866, 6.853], [7.6, 7.587, 11.116], [1.895, 8.942, 5.761], [5.313, 7.69, 12.702], [9.952, 2.892, 6.725], [6.951, 3.549, 5.227], [3.434, 4.455, 7.135], [9.718, 8.455, 5.609], [8.378, 7.651, 6.144], [4.032, 2.694, 10.942], [1.49, 3.626, 10.542], [3.227, 8.516, 6.616], [6.692, 8.42, 12.156], [0.44, 6.274, 11.806], [1.769, 9.213, 17.385], [3.613, 6.975, 6.288], [4.928, 3.386, 13.138], [7.547, 10.016, 15.267], [6.135, 9.835, 6.218], [9.143, 5.767, 9.78], [0.512, 7.299, 9.054], [8.294, 6.442, 12.076], [0.296, 9.447, 7.816], [5.799, 5.492, 6.593], [7.722, 3.653, 18.117], [1.351, 9.265, 10.385], [1.467, 0.114, 21.244], [5.302, 8.868, 20.764], [0.608, 2.343, 16.951], [0.099, 0.117, 22.716], [6.486, 7.009, 19.084], [9.304, 1.863, 22.344], [1.467, 7.114, 21.242], [9.304, 8.862, 22.346], [7.047, 5.057, 17.578], [3.974, 7.04, 18.79], [3.492, 3.419, 15.428], [9.25, 7.307, 18.921], [5.347, 7.117, 22.723], [5.2, 8.674, 18.678], [8.159, 0.113, 22.772], [5.094, 5.361, 18.527], [2.579, 1.864, 20.96], [0.139, 5.512, 18.549], [9.273, 0.191, 18.676], [8.211, 2.253, 17.409], [0.1, 7.116, 22.717], [8.159, 3.614, 22.771], [4.052, 8.862, 22.348], [6.716, 7.114, 21.249], [9.483, 5.734, 16.921], [0.052, 5.369, 20.759], [3.48, 2.099, 13.909], [7.827, 1.864, 20.96], [6.73, 8.801, 17.355], [3.044, 1.391, 17.448], [7.937, 6.986, 17.47], [1.467, 3.614, 21.243], [10.174, 2.089, 18.632], [8.158, 7.113, 22.773], [5.348, 0.116, 22.721], [7.828, 5.365, 20.96], [6.465, 0.155, 19.143], [4.925, 1.642, 18.578], [7.83, 8.863, 20.96], [5.348, 3.616, 22.723], [4.051, 5.363, 22.349], [2.199, 10.238, 12.607], [4.504, 5.842, 16.596], [4.052, 1.862, 22.349], [7.667, 0.156, 17.401], [4.035, 3.579, 18.348], [0.053, 8.868, 20.76], [5.301, 5.368, 20.765], [7.844, 7.347, 15.392], [0.099, 3.615, 22.715], [2.907, 3.614, 22.771], [4.13, 0.547, 14.83], [9.803, 8.67, 14.131], [5.345, 9.71, 15.422], [3.852, 10.289, 18.992], [6.716, 0.113, 21.249], [1.242, 7.234, 18.962], [1.18, 3.612, 19.089], [9.116, 3.92, 18.925], [2.907, 0.113, 22.771], [2.298, 3.399, 17.123], [0.052, 1.868, 20.758], [2.58, 8.864, 20.956], [1.232, 0.308, 19.11], [9.303, 5.364, 22.345], [6.716, 3.614, 21.249], [5.301, 1.869, 20.765], [2.751, 7.211, 16.939], [5.806, 0.94, 16.905], [2.906, 7.113, 22.77], [10.466, 8.92, 18.596], [2.579, 5.364, 20.958], [0.483, 4.945, 14.308], [1.369, 8.066, 13.174], [1.693, 2.451, 13.398], [9.518, 4.179, 12.109], [8.848, 5.242, 14.432], [3.078, 4.896, 12.415], [6.445, 3.295, 19.082], [2.275, 7.384, 15.118], [5.078, 4.879, 14.776], [1.774, 5.357, 17.246], [1.132, 4.193, 12.573]]}, "structure_after_r2SCAN": {"cell_angstrom": [10.5, 10.5, 28.0], "elements": "O O Si Si O O O O O Si O O O Si Si Si O O Si O Si O O Si O Si O Si O O O O O O O Si Si O Si O Si Si Si O O O Si Si O Si O O O O Si O O Si O O O O O O Si O O O O O Si O Hf O O O O Hf Hf Hf O O O O O Hf O Hf O Hf O O O O Hf Hf O O Hf O O O Hf Hf Hf O O O O Hf O O Hf O O Hf Hf O O O O O O O O Hf O Hf O O O O Hf O O O Hf Hf O Hf O O Hf O O Pm O O Pm O O O Zr O Zr", "tags": "01011100010100111110101100111011011000000010000101000001101110110101001122121222111121212111222212121112122211222112112212211112111212212221121211111111111", "positions_angstrom": [[4.548, 9.423, 6.268], [9.811, 3.351, 9.365], [1.286, 8.733, 8.877], [0.658, 2.53, 9.806], [9.301, 8.878, 16.534], [3.283, 0.27, 9.992], [8.358, 1.677, 8.438], [8.595, 7.397, 7.732], [8.01, 4.345, 7.544], [5.083, 6.274, 10.112], [7.079, 8.586, 5.779], [0.763, 1.226, 10.82], [4.397, 6.359, 8.655], [4.321, 5.8, 7.159], [2.506, -0.106, 17.8], [8.743, 8.721, 14.939], [8.715, 8.259, 10.203], [6.905, 4.067, 14.922], [9.675, 5.647, 11.391], [0.946, 1.65, 8.42], [9.399, 7.215, 9.112], [2.76, 8.645, 8.19], [5.852, 1.261, 9.652], [4.329, 3.867, 11.694], [8.089, 6.135, 5.552], [7.242, 4.876, 6.199], [5.644, 6.08, 13.295], [4.241, 1.523, 9.691], [4.669, 8.488, 13.71], [6.336, 0.711, 5.296], [6.633, 6.729, 10.06], [5.085, 4.707, 10.561], [6.229, 2.314, 7.336], [4.247, 8.634, 16.535], [4.39, 7.211, 11.272], [0.662, 1.818, 6.81], [0.393, 9.435, 6.203], [3.767, 2.085, 8.27], [6.037, 2.273, 5.738], [2.039, 2.406, 6.234], [8.977, 3.139, 8.007], [6.831, 1.205, 8.336], [1.967, 0.157, 10.967], [0.237, 0.528, 5.904], [6.647, 10.227, 7.715], [4.456, 2.57, 5.597], [3.451, 2.866, 6.853], [7.61, 7.495, 11.124], [1.895, 8.942, 5.761], [5.303, 7.508, 12.634], [9.952, 2.892, 6.725], [6.951, 3.549, 5.227], [3.434, 4.455, 7.135], [9.718, 8.455, 5.609], [8.378, 7.651, 6.144], [3.885, 2.424, 11.019], [1.504, 3.65, 10.548], [3.227, 8.516, 6.616], [6.644, 8.323, 12.106], [0.56, 6.317, 11.925], [1.785, 9.097, 17.108], [3.613, 6.975, 6.288], [5.111, 3.132, 12.945], [7.576, 9.918, 14.982], [6.135, 9.835, 6.218], [9.245, 5.772, 9.831], [0.512, 7.299, 9.054], [8.422, 6.472, 12.126], [0.296, 9.447, 7.816], [5.799, 5.492, 6.593], [7.732, 3.544, 17.808], [1.339, 9.234, 10.419], [1.47, -0.006, 20.941], [5.304, 8.748, 20.462], [0.628, 2.18, 16.649], [0.101, -0.002, 22.414], [6.5, 6.918, 18.784], [9.307, 1.744, 22.041], [1.469, 6.994, 20.94], [9.307, 8.743, 22.044], [7.06, 4.971, 17.327], [3.985, 6.91, 18.506], [3.551, 3.178, 15.092], [9.259, 7.219, 18.621], [5.35, 6.997, 22.42], [5.211, 8.557, 18.38], [8.161, -0.006, 22.469], [5.09, 5.234, 18.22], [2.582, 1.744, 20.657], [0.167, 5.368, 18.246], [9.282, 0.078, 18.416], [8.236, 2.138, 17.118], [0.102, 6.997, 22.414], [8.161, 3.495, 22.468], [4.054, 8.743, 22.045], [6.718, 6.994, 20.946], [9.475, 5.608, 16.644], [0.054, 5.25, 20.456], [3.475, 1.765, 13.452], [7.83, 1.745, 20.657], [6.726, 8.69, 17.018], [3.049, 1.284, 17.172], [7.961, 6.899, 17.189], [1.469, 3.494, 20.94], [10.196, 1.981, 18.328], [8.161, 6.994, 22.47], [5.35, -0.004, 22.418], [7.83, 5.245, 20.656], [6.484, 0.01, 18.846], [4.919, 1.54, 18.274], [7.832, 8.744, 20.658], [5.35, 3.496, 22.42], [4.053, 5.244, 22.046], [2.48, 10.408, 12.472], [4.505, 5.691, 16.297], [4.054, 1.743, 22.046], [7.697, 0.061, 17.126], [4.039, 3.466, 18.008], [0.055, 8.749, 20.457], [5.304, 5.249, 20.462], [8.008, 7.254, 15.08], [0.101, 3.496, 22.412], [2.909, 3.495, 22.468], [4.154, 0.429, 14.634], [9.911, 8.771, 13.877], [5.379, 9.598, 15.203], [3.861, 10.174, 18.707], [6.719, -0.007, 20.946], [1.252, 7.111, 18.659], [1.172, 3.488, 18.793], [9.119, 3.809, 18.626], [2.909, -0.006, 22.468], [2.311, 3.261, 16.687], [0.054, 1.749, 20.455], [2.583, 8.745, 20.654], [1.248, 0.196, 18.818], [9.306, 5.244, 22.042], [6.718, 3.495, 20.946], [5.303, 1.75, 20.462], [2.753, 7.074, 16.669], [5.826, 0.837, 16.635], [2.908, 6.994, 22.467], [10.485, 8.824, 18.298], [2.582, 5.245, 20.655], [0.49, 4.572, 14.43], [1.41, 8.205, 13.051], [1.666, 2.309, 13.318], [9.607, 4.221, 12.129], [8.853, 5.117, 14.321], [3.21, 4.68, 12.511], [6.457, 3.163, 18.77], [2.178, 7.287, 14.868], [5.139, 4.588, 14.56], [1.808, 5.224, 16.98], [1.199, 4.116, 12.684]]}, "notes_on_the_results": {"known_limit": "Where our DFT code holds a lanthanide's 4f shell in the core, it uses pslibrary's PAW files with an added f projector. That projector was set by agreement with VASP, so a repeat in VASP isn't wholly independent. "}, "run_times": ["melt and quench of 2 cells with the learned potential PET-MAD, 64 runs (155 atoms): 2,363 to 4,359 s each on 4 vCPUs (AMD EPYC, Intel Xeon).", "r²SCAN relaxation in our DFT code, 127 runs (155 atoms): 109 to 729 s each on 16 vCPUs (AMD EPYC, Intel Xeon).", "HSE06 single point in our DFT code, 4 runs (155 atoms): 402 to 594 s each on 16 vCPUs (AMD EPYC)."]}